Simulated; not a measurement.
{"formula": "V4NiGa", "space_group": "Cmmm", "property": "optical response and colour of a metal", "method": {"name": "r²SCAN", "program": "dft", "known_error": "In our tests on 21 metals, its reflectance near 633 nm missed the measured one by 4 percentage points in the median, but by 19 to 28 in copper, TiN and AuAl₂, and in an earlier test by 38 in VN."}, "notes": ["The spectrum is that of independent particles, without local fields or spin–orbit coupling. The free electrons' damping isn't calculated, but taken as 0.1 eV. The transitions between bands are smeared by 0.1 eV, and their lifetimes, which would smooth peaks and dips, are left out.", "A reflectance is a flat surface's at normal incidence, and the colour is that of its mirror reflection in daylight. They and ε are means over polarisations. The film is free-standing and has that mean ε, and the sunlight is AM1.5G. The sphere is far smaller than the wavelength, and a value for a range is a mean over photon energy. The dip is the lowest clear local minimum from 390 to 750 nm, and its place is only rough.", "The lowest plasmon is taken as the first energy at which ε₁ rises through zero with an ε₂ under 2, or under 5 if that zero is sharp. The strongest peak of energy loss can lie far higher. Over 8 eV ε₁ often grazes zero, so the plasmon can be many eV wide, and another zero could have counted. Its energy hasn't been tested against measurement."], "values": {"unscreened_plasma_energy_of_free_electrons_eV": 4.59, "least_unscreened_plasma_energy_over_polarisations_eV": 3.12, "polarisation_of_plasmon_and_onset": "along a", "lowest_plasmon_eV": 18.25, "interband_onset_eV": null, "reflectance_percent": {"450 nm": 53, "550 nm": 52, "633 nm": 57, "650 nm": 58}, "permittivity_at_633_nm": {"ε1": -1.8, "ε2": 22}, "dip_in_reflectance": {"wavelength_nm": 540, "reflectance_percent": 52}, "interband_ε2": {"0.5 eV": 74, "0.75 eV": 66, "1 eV": 41, "1.25 eV": 34, "1.5 eV": 30, "2 eV": 21, "3 eV": 21, "5 eV": 11}, "plasmonic_quality_−ε1/ε2_at_633_nm": 0.08, "colour_CIELAB": {"L*": 78, "a*": 2, "b*": 0, "C*": 2}, "sunlight_absorbed_by_an_opaque_piece_percent": 38, "daylight_through_a_10_nm_film_percent": 21, "width_of_hyperbolic_range_eV": 0.0, "absorption_of_a_small_sphere_in_water_um2_per_um3": {"400 to 700 nm": 12, "700 to 1350 nm": 4.2}, "mean_interband_ε2_from_800_to_2500_nm": 48}, "structure": {"cell": {"a": 3.917, "b": 12.491, "c": 3.137}, "sites": [["V", "4i", 0, 0.3293, 0], ["V", "4j", 0, 0.1636, 0.5], ["Ni", "2a", 0, 0, 0], ["Ga", "2c", 0.5, 0, 0.5]], "relaxed_in": "r²SCAN", "starting_structure": "a guess, made by putting other elements into another crystal's structure, and relaxing or resizing it with learned potentials"}, "ground_state": {"method": "r²SCAN", "program": "dft", "energy_above_hull_meV_per_atom": 10, "magnetic_order": "none"}, "notes_on_the_results": {"notes": ["The free electrons' plasma energy is 4.59 eV (5.2 along a, 3.1 along b and 5.2 along c). The plasmon is given for light polarised along a, where the crystal conducts best. That polarisation's ε₁ first rises through zero at 1.92 eV, but with an ε₂ of 20 that is too damped to count as a plasmon. The lowest zero that is sharp, or has little loss, is the plasmon at 18.25 eV.", "For light polarised along a, the ε₂ of the transitions between bands is already over 1 at 0.3 eV, the lowest energy that is looked at, so no onset is given. A clear window, in which it stays under 1 just above the plasmon, is looked for only where the plasmon lies under 5 eV.", "At 633 nm, by axis, ε is 0.62 + 20i along a, −5.4 + 26i along b and −0.74 + 21i along c. Depending on the polarisation, it reflects 53% along a, 62% along b and 55% along c, a contrast of 9 points.", "The absorption of a small sphere of it in water has no strong, clear peak between 0.5 and 5 eV, but rises to 44 μm² per μm³ by 5 eV. The sphere's plasmon needs ε₁ near −3.5 and a small ε₂.", "From 0.58 eV to 1.63 eV, ε₁ is negative for one polarisation and positive for another, and that is the widest of several such stretches. But to count as hyperbolic it has to be larger in size than ε₂ in both, and no such range is 0.05 eV wide. Within that stretch it comes nearest at 1.04 eV, where ε is −35 + 53i along a, 19 + 35i along b and −23 + 37i along c."]}, "run_times": {"this_property": ["r²SCAN single point with independent-particle optics (6 atoms, 768 k-points, 50 empty bands): 11 min on 4 vCPUs (AMD EPYC)."]}}